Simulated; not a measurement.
{"material": "amorphous SiO₂/largely crystalline HfO₂ with an oxide layer of 75% B and 25% Zr", "family": "dipole layers between amorphous silica and largely crystalline hafnia", "design": {"dopant": "B", "codopant": "Zr", "share": 25}, "added_cations_1e14_per_cm2": {"B": 5.44, "Zr": 1.81}, "method": "Learned potentials made this structure. NEP89 quenched the two films, and PET-MAD relaxed them, and then, with every mass set to 25 u, melted the middle of the stack at 5000 K, held it at 3200 K for 4.5 ps, cooled it to 1400 K in 9 ps and then to 100 K, and relaxed it. r²SCAN at 500 eV (PAW, Γ point, dipole correction) then relaxed it for up to 12 steps, towards 0.12 eV/Å. Atoms tagged 0 stayed where the potentials put them, and those tagged 2 moved as one body. The undoped stacks' and crystalline oxides' values were calculated beforehand in the DFT code, with the same PAW files. A threshold shift is the vacuum step of a blank, which is the same stack with a layer of HfO₂, less this stack's.", "check_against_measurements": "This method missed its check: for six elements, differences between mean shifts were 0.32 V off, where 0.25 was allowed and predicting no change gives 0.44. That supports a large change's direction, and not its size. The other quantities are unchecked. No measured shift was compared for B. No measured shift was compared for Zr.", "limits": "There is no silicon channel, gate metal or fixed charge, and the layer was put at the interface by hand. The potentials have no explicit long-range electrostatics. PET-MAD's energies favour large dipoles more than r²SCAN's do, so it probably exaggerates differences between layers. The slab's free faces can set its gap. The melt's height is fixed by an assumed volume for each oxide, which the added thickness mostly repeats.", "note": "This is one small glass. Its step scatters from glass to glass by 0.6 to 1.2 V, depending on the layer, so only the mean of many is a prediction. A state's shares are as the DFT code divides it among the atoms, and another division would give other shares.", "zero_of_the_shifts": "The blank only adds HfO₂ to HfO₂, which should shift nothing, yet its vacuum step lies 0.26 ± 0.05 V from that of the stack with no layer, for an unknown cause. So the zero of these shifts is unsure by about that much, and those from the blank were mostly more negative than the measured ones. This layer's mean shift is negative from the blank and positive from the stack with no layer, so the calculation doesn't show which way it moves a threshold.", "threshold_shift_of_all_cells_V": {"mean": -0.006, "standard_error": 0.083, "cells": 126, "mean_from_the_stack_with_no_layer": 0.252}, "r2SCAN": {"vacuum_step_hafnia_less_silica_eV": -1.922, "slab_gap_eV": 3.843, "highest_filled_state_shares": {"O": 0.94, "Si": 0.01, "Hf": 0.03, "B": 0.02, "Zr": 0.0}, "lowest_empty_state_shares": {"O": 0.38, "Si": 0.0, "Hf": 0.57, "B": 0.0, "Zr": 0.05}, "threshold_shift_V": -0.077, "largest_force_left_eV_per_angstrom": 0.076, "dopants": {"B": {"effective_coordination_number": 2.97, "oxygen_bond_angstrom": 1.378, "share_of_its_oxygens_on_Si": 0.06, "share_of_its_oxygens_on_Hf": 0.75}, "Zr": {"effective_coordination_number": 4.61, "oxygen_bond_angstrom": 2.066, "share_of_its_oxygens_on_Si": 0.09, "share_of_its_oxygens_on_Hf": 0.82}}, "Si_O_Si_bridges": 46, "oxygens_on_one_Si": 4, "O_O_bonds": 0}, "HSE06_on_that_structure": {"vacuum_step_hafnia_less_silica_eV": -2.07, "slab_gap_eV": 4.932}, "structure_from_the_learned_potentials": {"cell_angstrom": [10.5, 10.5, 29.0], "elements": "O O O O Si O O Si O O O Si O O Si O O Si O O O O O O O O O O Si O Si O Si O O Si O Si O O O O Si O Si O O Si O O Si Si Si O O Si O O O O O Si Si O Si Si O Si Si Si O O O O O O O O O O O Hf Hf O Hf Hf O O O O O O O O O O O O O Hf O Hf O Hf O O O Hf O O O O Hf O O O O O Hf O Hf O Hf Hf Hf Hf Hf Hf Hf Hf O O O Hf Hf O O Hf O O O Hf O Hf O B O O O B O Zr B Zr O O O B O O O O B O B", "tags": "101111010100111100110011010010011000100010010101010101110000000101001001112111112221212111222121222222121211122211112212112111112122122222221112111111111111111111111", "positions_angstrom": [[1.152, 1.991, 9.897], [8.316, 8.392, 5.532], [4.954, 5.792, 13.637], [2.805, 1.615, 14.087], [1.59, 2.2, 11.44], [9.16, 4.858, 12.36], [6.318, 6.711, 5.353], [4.171, 3.457, 10.408], [1.421, 1.264, 5.607], [6.246, 0.994, 10.6], [6.534, 1.057, 6.032], [5.37, 5.598, 6.045], [4.241, 9.855, 10.334], [4.082, 4.859, 9.591], [8.898, 9.053, 11.59], [0.248, 2.771, 12.164], [9.181, 1.003, 5.673], [1.27, 0.757, 8.904], [5.729, 1.893, 13.182], [8.019, 2.508, 11.915], [0.269, 9.429, 5.808], [5.67, 9.144, 5.84], [8.95, 7.592, 12.287], [3.507, 7.468, 9.248], [2.613, 5.385, 7.648], [6.902, 6.17, 11.981], [7.86, 4.992, 8.209], [8.038, 2.604, 7.39], [5.689, 6.938, 12.763], [3.978, 0.631, 5.808], [2.709, 4.539, 6.264], [8.994, 6.18, 10.135], [3.802, 8.313, 10.617], [3.137, 3.019, 6.561], [5.168, 0.045, 8.105], [8.206, 8.943, 8.432], [1.359, 9.847, 9.615], [0.126, 0.5, 6.19], [1.202, 4.577, 5.671], [2.591, 0.856, 7.977], [2.876, 3.196, 11.431], [9.595, 8.329, 7.853], [6.825, 8.054, 6.114], [4.814, 7.487, 11.512], [2.78, 1.459, 6.476], [4.194, 2.06, 9.541], [8.992, 4.563, 5.87], [8.479, 6.18, 11.695], [10.44, 6.802, 5.879], [5.597, 3.479, 11.179], [10.389, 5.257, 6.352], [1.425, 9.676, 11.21], [3.793, 6.082, 8.488], [10.45, 9.437, 11.672], [9.441, 3.655, 10.012], [6.426, 2.179, 11.746], [3.939, 5.173, 5.376], [8.042, 10.459, 7.866], [7.034, 8.044, 7.743], [0.086, 0.824, 7.803], [4.993, 6.322, 7.445], [9.786, 8.22, 6.238], [7.77, 4.099, 6.86], [8.271, 9.015, 10.067], [9.235, 4.966, 9.079], [4.98, 0.62, 9.621], [6.305, 4.276, 6.201], [5.329, 0.082, 6.482], [9.331, 3.414, 11.627], [7.97, 1.132, 6.755], [10.423, 5.112, 7.987], [2.42, 8.458, 11.462], [6.868, 0.131, 19.12], [9.343, 3.393, 16.642], [5.77, 7.001, 23.593], [5.808, 7.028, 16.117], [7.701, 8.807, 16.669], [6.46, 5.057, 17.93], [4.633, 3.572, 20.017], [0.77, 2.319, 17.6], [8.532, 1.749, 21.83], [1.812, 8.746, 23.219], [4.399, 10.498, 22.12], [1.739, 0.038, 19.274], [9.646, 3.499, 22.12], [3.764, 5.386, 19.486], [5.81, 5.244, 21.637], [8.94, 5.75, 16.718], [6.043, 8.229, 13.699], [3.642, 5.221, 17.557], [8.212, 6.995, 23.645], [2.96, 10.497, 23.644], [3.283, 5.248, 21.831], [0.54, 4.906, 17.429], [0.519, 6.999, 23.591], [4.802, 9.169, 17.672], [5.77, 3.497, 23.594], [0.562, 8.745, 21.634], [2.96, 3.497, 23.647], [1.812, 5.247, 23.219], [8.211, 10.496, 23.643], [7.064, 8.746, 23.22], [2.079, 8.477, 17.755], [1.812, 1.745, 23.219], [10.009, 6.992, 19.95], [0.56, 5.248, 21.633], [9.72, 10.337, 19.972], [7.345, 6.748, 17.338], [4.648, 7.124, 19.967], [3.283, 1.748, 21.831], [8.534, 8.746, 21.83], [8.532, 5.248, 21.829], [4.377, 5.631, 15.508], [7.42, 8.006, 18.988], [4.867, 0.35, 15.653], [0.822, 8.05, 15.742], [8.211, 3.499, 23.647], [5.81, 1.739, 21.637], [0.972, 8.425, 19.581], [0.56, 1.738, 21.635], [2.478, 3.514, 17.318], [4.418, 0.021, 19.94], [7.063, 1.745, 23.221], [5.628, 8.875, 19.464], [3.162, 10.368, 17.711], [0.485, 5.198, 19.531], [0.317, 1.472, 19.508], [1.433, 0.22, 14.375], [4.397, 3.498, 22.123], [8.447, 9.807, 18.262], [2.96, 6.997, 23.645], [5.811, 8.745, 21.637], [9.301, 1.235, 17.833], [9.649, 10.498, 22.118], [7.063, 5.247, 23.221], [3.283, 8.747, 21.83], [0.52, 3.499, 23.589], [4.398, 6.999, 22.12], [5.77, 10.498, 23.593], [0.519, 10.497, 23.591], [7.579, 0.008, 14.768], [6.153, 9.266, 15.388], [6.424, 2.684, 17.929], [9.648, 6.998, 22.118], [3.23, 3.776, 15.501], [8.604, 10.492, 13.876], [10.012, 3.416, 19.95], [2.227, 8.934, 14.099], [10.293, 8.7, 17.843], [9.918, 2.318, 17.246], [2.017, 6.641, 19.684], [5.409, 1.819, 19.358], [0.895, 8.43, 17.021], [4.565, 2.109, 14.773], [3.669, 1.912, 17.932], [2.875, 6.909, 15.225], [2.151, 4.04, 19.352], [6.23, 3.867, 17.249], [8.213, 10.12, 12.57], [5.706, 3.864, 15.973], [1.886, 0.217, 16.278], [9.919, 0.29, 14.195], [9.781, 4.711, 16.87], [1.826, 0.614, 11.967], [2.029, 7.92, 14.985]]}, "structure_after_r2SCAN": {"cell_angstrom": [10.5, 10.5, 29.0], "elements": "O O O O Si O O Si O O O Si O O Si O O Si O O O O O O O O O O Si O Si O Si O O Si O Si O O O O Si O Si O O Si O O Si Si Si O O Si O O O O O Si Si O Si Si O Si Si Si O O O O O O O O O O O Hf Hf O Hf Hf O O O O O O O O O O O O O Hf O Hf O Hf O O O Hf O O O O Hf O O O O O Hf O Hf O Hf Hf Hf Hf Hf Hf Hf Hf O O O Hf Hf O O Hf O O O Hf O Hf O B O O O B O Zr B Zr O O O B O O O O B O B", "tags": "101111010100111100110011010010011000100010010101010101110000000101001001112111112221212111222121222222121211122211112212112111112122122222221112111111111111111111111", "positions_angstrom": [[1.168, 1.999, 9.889], [8.316, 8.392, 5.532], [4.892, 5.738, 13.425], [2.722, 1.572, 14.062], [1.58, 2.191, 11.437], [9.143, 4.849, 12.353], [6.318, 6.711, 5.353], [4.162, 3.471, 10.412], [1.421, 1.264, 5.607], [6.237, 0.991, 10.561], [6.534, 1.057, 6.032], [5.37, 5.598, 6.045], [4.169, 9.906, 10.304], [4.063, 4.886, 9.623], [8.885, 9.036, 11.6], [0.227, 2.751, 12.156], [9.181, 1.003, 5.673], [1.27, 0.757, 8.904], [5.683, 1.816, 13.121], [8.0, 2.494, 11.91], [0.269, 9.429, 5.808], [5.67, 9.144, 5.84], [8.89, 7.58, 12.308], [3.476, 7.501, 9.172], [2.613, 5.385, 7.648], [6.892, 6.132, 11.869], [7.86, 4.992, 8.209], [8.038, 2.604, 7.39], [5.664, 6.902, 12.613], [3.978, 0.631, 5.808], [2.709, 4.539, 6.264], [9.036, 6.19, 10.129], [3.783, 8.341, 10.533], [3.137, 3.019, 6.561], [5.168, 0.045, 8.105], [8.206, 8.943, 8.432], [1.284, 9.842, 9.61], [0.126, 0.5, 6.19], [1.202, 4.577, 5.671], [2.591, 0.856, 7.977], [2.875, 3.178, 11.441], [9.595, 8.329, 7.853], [6.825, 8.054, 6.114], [4.855, 7.522, 11.36], [2.78, 1.459, 6.476], [4.191, 2.095, 9.514], [8.992, 4.563, 5.87], [8.477, 6.17, 11.667], [10.44, 6.802, 5.879], [5.592, 3.473, 11.174], [10.389, 5.257, 6.352], [1.399, 9.635, 11.19], [3.793, 6.082, 8.488], [10.453, 9.368, 11.733], [9.425, 3.651, 10.012], [6.413, 2.161, 11.712], [3.939, 5.173, 5.376], [8.042, 10.459, 7.866], [7.034, 8.044, 7.743], [0.086, 0.824, 7.803], [4.993, 6.322, 7.445], [9.786, 8.22, 6.238], [7.77, 4.099, 6.86], [8.287, 9.01, 10.07], [9.235, 4.966, 9.079], [4.955, 0.646, 9.597], [6.305, 4.276, 6.201], [5.329, 0.082, 6.482], [9.311, 3.403, 11.622], [7.97, 1.132, 6.755], [10.423, 5.112, 7.987], [2.406, 8.419, 11.387], [6.928, 0.012, 18.87], [9.411, 3.292, 16.387], [5.847, 6.89, 23.362], [5.868, 6.89, 15.926], [7.764, 8.665, 16.435], [6.589, 4.914, 17.672], [4.693, 3.455, 19.789], [0.812, 2.222, 17.382], [8.609, 1.639, 21.6], [1.889, 8.636, 22.989], [4.476, 10.387, 21.89], [1.803, -0.056, 19.06], [9.723, 3.389, 21.889], [3.814, 5.29, 19.279], [5.888, 5.133, 21.406], [9.048, 5.658, 16.486], [6.004, 8.165, 13.591], [3.712, 5.132, 17.359], [8.289, 6.885, 23.415], [3.037, 10.386, 23.413], [3.36, 5.137, 21.601], [0.623, 4.79, 17.199], [0.596, 6.888, 23.361], [4.92, 8.993, 17.411], [5.847, 3.386, 23.364], [0.639, 8.635, 21.404], [3.037, 3.386, 23.417], [1.889, 5.136, 22.989], [8.288, 10.386, 23.413], [7.141, 8.635, 22.99], [2.146, 8.383, 17.528], [1.889, 1.634, 22.989], [10.073, 6.891, 19.723], [0.637, 5.137, 21.403], [9.761, 10.241, 19.739], [7.438, 6.629, 17.11], [4.716, 7.021, 19.744], [3.36, 1.638, 21.6], [8.611, 8.636, 21.6], [8.609, 5.138, 21.599], [4.376, 5.567, 15.307], [7.482, 7.881, 18.757], [4.688, 0.2, 15.585], [0.837, 7.96, 15.537], [8.288, 3.388, 23.416], [5.887, 1.628, 21.407], [1.048, 8.337, 19.359], [0.637, 1.628, 21.405], [2.488, 3.454, 17.113], [4.489, -0.098, 19.685], [7.14, 1.635, 22.991], [5.715, 8.753, 19.237], [3.267, 10.266, 17.408], [0.531, 5.1, 19.309], [0.385, 1.349, 19.27], [1.343, 0.168, 14.266], [4.474, 3.388, 21.893], [8.512, 9.723, 17.989], [3.037, 6.886, 23.414], [5.888, 8.634, 21.406], [9.35, 1.117, 17.559], [9.726, 10.387, 21.888], [7.14, 5.136, 22.991], [3.36, 8.636, 21.6], [0.597, 3.388, 23.359], [4.475, 6.888, 21.89], [5.847, 10.388, 23.362], [0.596, 10.387, 23.361], [7.442, -0.003, 14.729], [6.085, 9.129, 15.317], [6.484, 2.546, 17.686], [9.726, 6.887, 21.888], [3.22, 3.752, 15.294], [8.506, 10.484, 13.872], [10.075, 3.316, 19.73], [2.234, 8.928, 13.944], [10.354, 8.608, 17.646], [9.969, 2.212, 17.001], [2.078, 6.545, 19.466], [5.459, 1.714, 19.116], [0.949, 8.348, 16.811], [4.52, 2.019, 14.699], [3.698, 1.828, 17.678], [2.93, 6.9, 15.053], [2.206, 3.942, 19.141], [6.285, 3.736, 17.014], [8.184, 10.121, 12.549], [5.691, 3.737, 15.771], [1.814, 0.082, 16.151], [9.811, 0.285, 14.225], [9.862, 4.598, 16.632], [1.785, 0.588, 11.936], [2.053, 7.882, 14.794]]}, "run_times": ["melt and quench of 2 cells with the learned potential PET-MAD, 64 runs (165 atoms): 2,003 to 8,393 s each on 4 vCPUs (AMD EPYC, Intel Xeon).", "r²SCAN relaxation, 128 runs (165 atoms): 113 to 844 s each on 16 vCPUs (AMD EPYC, Intel Xeon).", "HSE06 single point, 4 runs (165 atoms): 447 to 680 s each on 16 vCPUs (AMD EPYC, Intel Xeon)."]}